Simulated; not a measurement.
{"material": "amorphous Al₂Hf₂O₇ on SiGe", "family": "amorphous insulators on silicon, germanium and other cubic channels", "design": {"channel": "SiGe", "host": "Al", "guest": "Hf", "share": 0.5, "nitrogen": 0}, "what": "one periodic stack of amorphous Al₂Hf₂O₇ and SiGe(001), with two interfaces", "formula": "Al24Hf24Ge44O100Si44", "method": "A stack is periodic, with two abrupt interfaces on SiGe(001), and has no native oxide, interlayer, hydrogen or fixed charge. The insulator has just enough extra anions to take the electrons of the faces' cut bonds. The channel is an unstrained, ordered cell of eight atoms, and not a random alloy. The insulator was melted and quenched between the faces by the learned potential PET-MAD, with every mass set to 25 u, under restraints that keep the channel whole, its back bonds free of anions, the anions apart and the film unpolarised. Then r²SCAN relaxed it for up to about eight steps at one k-point, with the channel's inner planes held, and lined up the two sides by the potentials at their atoms. The insulator's edges are medians over 6 cells of the glass alone, which PET-MAD quenched and r²SCAN relaxed. They are from PBE0 with 1/ε∞ of exact exchange, in one snapshot of PET-MAD's zero-point and 300 K vibrations. The channel's edges are HSE06's at r²SCAN's lattice, with the valence edge raised as spin–orbit coupling raises r²SCAN's. The code is our DFT code, but for the channel's lattice and spin–orbit shift and the glass's ε∞, which are VASP's.", "check_against_measurements": {"summary": "This method failed its check, against internal photoemission from one group on 12 channels and photoemission from seven groups on silicon. Between channels, a change in the insulator's conduction edge over the channel's valence edge was 0.68 eV off (root mean square), where 0.5 was allowed and predicting no change gives 0.70. A change of insulator was 0.69 eV off for electrons, against 0.64, and 0.87 for holes, against 0.92. Without silica, both were about twice as far off as predicting no change. Against internal photoemission, the conduction edges of insulators other than silica lay 0.5 eV too low on silicon, on average, and 0.5 eV too high on germanium. Barriers for holes were 0.7 eV too high on average, and Al₂O₃'s and HfO₂'s on silicon 0.9 to 2.3 eV too high. Nine of the alloy channels weren't compared, SiGe among them. The channel's gap, which the barrier for electrons subtracts, is unchecked, as are the density, the permittivity and the bonds.", "properties": {}}, "caveats": ["The potential feels no long-range field, and it sets where the ions near the interface end up, and so the interface's dipole. Melting eight pairs again in r²SCAN moved their mean barriers by up to 0.7 eV, and the standard errors leave that out.", "A stack has a gap if r²SCAN gives it over 0.3 eV at its one k-point. The others are averaged in, and the mean is unsound if they are the majority.", "By our own rule, a cell is partly crystallised if its cations' strongest Bragg peak is over half a perfect crystal's. Glassy ones have 0.15 to 0.4 of it, and some lie between.", "The hybrid's gaps of these glasses can miss those of real films by about 2 eV either way. Silica's is 9.9 eV against a measured 8.9 (Afanas'ev and Stesmans, 2000)."], "this_stack": {"electron_barrier_ev": 2.249, "hole_barrier_ev": 3.513, "r2scan_gap_at_one_k_point_ev": 0.401}, "mean_of_all_stacks": {"electron_barrier_ev": 2.212, "hole_barrier_ev": 3.549, "percent_with_a_gap": 90.0}, "partly_crystallised": false, "strongest_bragg_peak_of_the_cations": 0.198, "mean_atom_of_the_channel_faces": {"bonds_to_insulator_anions": 2.0, "bonds_to_insulator_cations": 0.0, "bonds_along_the_face": 0.0, "share_with_under_four_bonds": 0.062}, "largest_force_left_ev_angstrom": 0.069, "quench_ps": 14.1, "structure_from_learned_potential": {"lattice_angstrom": [[11.106, 0.0, 0.0], [0.0, 11.106, 0.0], [0.0, 0.0, 31.684]], "sites_fractional": [["Si", 0.9789, 0.9792, 0.4408], ["Ge", 0.2652, 0.273, 0.4498], ["Si", 0.0198, 0.5194, 0.4354], ["Ge", 0.2313, 0.7209, 0.4391], ["Si", 0.5255, 0.0148, 0.4483], ["Ge", 0.7323, 0.2353, 0.4386], ["Si", 0.4798, 0.48, 0.4399], ["Ge", 0.7686, 0.7744, 0.4368], ["Si", 0.1259, 0.3735, 0.3968], ["Ge", 0.3826, 0.1253, 0.4034], ["Si", 0.1204, 0.8736, 0.3977], ["Ge", 0.3811, 0.6208, 0.3946], ["Si", 0.6147, 0.3747, 0.3952], ["Ge", 0.8819, 0.1224, 0.3955], ["Si", 0.62, 0.8839, 0.3966], ["Ge", 0.882, 0.6298, 0.3935], ["Si", 0.0047, 0.2507, 0.3521], ["Ge", 0.2501, 0.0027, 0.3554], ["Si", 0.0056, 0.7532, 0.3502], ["Ge", 0.2481, 0.4986, 0.3511], ["Si", 0.4988, 0.2453, 0.3523], ["Ge", 0.7464, 0.0029, 0.3511], ["Si", 0.5036, 0.7522, 0.3524], ["Ge", 0.7469, 0.501, 0.3525], ["Si", 0.1223, 0.125, 0.3067], ["Ge", 0.3778, 0.375, 0.3067], ["Si", 0.1223, 0.625, 0.3067], ["Ge", 0.3778, 0.875, 0.3067], ["Si", 0.6223, 0.125, 0.3067], ["Ge", 0.8778, 0.375, 0.3067], ["Si", 0.6223, 0.625, 0.3067], ["Ge", 0.8778, 0.875, 0.3067], ["Si", 0.0027, 0.0, 0.2629], ["Ge", 0.2472, 0.25, 0.2629], ["Si", 0.0027, 0.5, 0.2629], ["Ge", 0.2472, 0.75, 0.2629], ["Si", 0.5027, 0.0, 0.2629], ["Ge", 0.7472, 0.25, 0.2629], ["Si", 0.5027, 0.5, 0.2629], ["Ge", 0.7472, 0.75, 0.2629], ["Si", 0.1223, 0.375, 0.2191], ["Ge", 0.3778, 0.125, 0.2191], ["Si", 0.1223, 0.875, 0.2191], ["Ge", 0.3778, 0.625, 0.2191], ["Si", 0.6223, 0.375, 0.2191], ["Ge", 0.8778, 0.125, 0.2191], ["Si", 0.6223, 0.875, 0.2191], ["Ge", 0.8778, 0.625, 0.2191], ["Si", 0.0027, 0.25, 0.1753], ["Ge", 0.2472, 0.0, 0.1753], ["Si", 0.0027, 0.75, 0.1753], ["Ge", 0.2472, 0.5, 0.1753], ["Si", 0.5027, 0.25, 0.1753], ["Ge", 0.7472, 0.0, 0.1753], ["Si", 0.5027, 0.75, 0.1753], ["Ge", 0.7472, 0.5, 0.1753], ["Si", 0.1223, 0.125, 0.1314], ["Ge", 0.3778, 0.375, 0.1314], ["Si", 0.1223, 0.625, 0.1314], ["Ge", 0.3778, 0.875, 0.1314], ["Si", 0.6223, 0.125, 0.1314], ["Ge", 0.8778, 0.375, 0.1314], ["Si", 0.6223, 0.625, 0.1314], ["Ge", 0.8778, 0.875, 0.1314], ["Si", 0.0014, 0.999, 0.0846], ["Ge", 0.2482, 0.2461, 0.0881], ["Si", 0.0077, 0.4978, 0.0855], ["Ge", 0.2474, 0.7453, 0.0865], ["Si", 0.5076, 0.9938, 0.0886], ["Ge", 0.7573, 0.2429, 0.0865], ["Si", 0.5111, 0.4939, 0.0913], ["Ge", 0.7468, 0.7528, 0.0871], ["Si", 0.1277, 0.3651, 0.0411], ["Ge", 0.3788, 0.1145, 0.0477], ["Si", 0.1224, 0.8689, 0.0417], ["Ge", 0.3902, 0.6151, 0.0489], ["Si", 0.6289, 0.3722, 0.0476], ["Ge", 0.8807, 0.1257, 0.0356], ["Si", 0.6259, 0.8795, 0.0416], ["Ge", 0.8852, 0.6327, 0.0453], ["Si", 0.0489, 0.2161, 0.9923], ["Ge", 0.2582, 0.9905, 0.9982], ["Si", 0.9885, 0.7594, 0.9957], ["Ge", 0.3016, 0.4574, 0.0055], ["Si", 0.5009, 0.2474, 0.0087], ["Ge", 0.7103, 0.0504, 0.9834], ["Si", 0.5239, 0.7186, 0.0038], ["Ge", 0.7404, 0.5173, 0.0055], ["O", 0.2933, 0.751, 0.4883], ["O", 0.2487, 0.6631, 0.894], ["O", 0.3088, 0.9477, 0.6471], ["O", 0.1737, 0.9855, 0.8426], ["O", 0.8825, 0.144, 0.5552], ["O", 0.6864, 0.9555, 0.5429], ["O", 0.4577, 0.9098, 0.5846], ["Hf", 0.9079, 0.8029, 0.6109], ["O", 0.9462, 0.419, 0.5587], ["O", 0.8832, 0.0472, 0.7232], ["Hf", 0.6781, 0.8056, 0.7662], ["O", 0.5757, 0.6437, 0.8014], ["O", 0.073, 0.724, 0.8264], ["O", 0.6008, 0.4194, 0.6759], ["Al", 0.049, 0.8872, 0.8363], ["Al", 0.8402, 0.5831, 0.7092], ["Al", 0.5716, 0.3845, 0.8823], ["O", 0.2706, 0.6253, 0.7538], ["Hf", 0.7337, 0.0229, 0.6815], ["O", 0.2974, 0.318, 0.7863], ["O", 0.6403, 0.2598, 0.901], ["O", 0.7647, 0.7199, 0.581], ["O", 0.0453, 0.2615, 0.9445], ["O", 0.3164, 0.7295, 0.582], ["Hf", 0.9478, 0.3586, 0.8145], ["Al", 0.8517, 0.4131, 0.5112], ["O", 0.6281, 0.2048, 0.574], ["Hf", 0.358, 0.8615, 0.5313], ["Hf", 0.5854, 0.3403, 0.6126], ["Al", 0.3437, 0.4083, 0.8574], ["O", 0.5294, 0.7587, 0.6392], ["O", 0.2229, 0.9682, 0.5387], ["O", 0.2615, 0.2729, 0.6389], ["O", 0.3623, 0.0613, 0.8037], ["O", 0.5057, 0.1904, 0.7496], ["O", 0.5045, 0.8485, 0.7686], ["O", 0.9654, 0.9178, 0.7894], ["O", 0.481, 0.3411, 0.8372], ["Al", 0.0961, 0.3194, 0.8969], ["Hf", 0.8027, 0.5412, 0.5937], ["O", 0.7448, 0.5155, 0.5318], ["O", 0.5121, 0.224, 0.6578], ["Al", 0.1486, 0.1107, 0.7216], ["O", 0.7677, 0.8556, 0.7132], ["O", 0.3777, 0.3877, 0.4558], ["O", 0.3662, 0.1472, 0.5823], ["O", 0.7751, 0.3648, 0.6111], ["O", 0.0591, 0.6745, 0.9626], ["O", 0.5896, 0.1596, 0.9815], ["O", 0.6986, 0.9769, 0.7825], ["Al", 0.2331, 0.877, 0.6892], ["O", 0.108, 0.1317, 0.7739], ["O", 0.8697, 0.332, 0.8796], ["O", 0.6263, 0.6233, 0.9873], ["O", 0.4371, 0.4697, 0.8988], ["O", 0.6803, 0.5009, 0.8771], ["Hf", 0.6661, 0.6739, 0.8572], ["O", 0.9598, 0.898, 0.8802], ["O", 0.278, 0.5382, 0.9566], ["O", 0.6917, 0.6199, 0.7293], ["O", 0.7546, 0.9179, 0.6288], ["O", 0.3115, 0.8785, 0.7368], ["O", 0.7834, 0.6085, 0.6565], ["Hf", 0.4421, 0.0178, 0.7431], ["O", 0.6038, 0.5306, 0.6041], ["O", 0.931, 0.6804, 0.7452], ["O", 0.8772, 0.4315, 0.7132], ["O", 0.6339, 0.1134, 0.4659], ["O", 0.2365, 0.2553, 0.5046], ["Hf", 0.9519, 0.8679, 0.7229], ["O", 0.7983, 0.0754, 0.9338], ["Hf", 0.3664, 0.1269, 0.643], ["Al", 0.5668, 0.5565, 0.7562], ["Al", 0.3255, 0.936, 0.8372], ["O", 0.9431, 0.4532, 0.4709], ["O", 0.7124, 0.2044, 0.7054], ["Al", 0.5764, 0.2879, 0.7083], ["O", 0.8918, 0.8449, 0.9723], ["O", 0.0581, 0.4796, 0.9043], ["O", 0.2224, 0.4801, 0.5754], ["Al", 0.4574, 0.3009, 0.7846], ["Hf", 0.5902, 0.6011, 0.6653], ["O", 0.545, 0.5342, 0.48], ["Hf", 0.8473, 0.0628, 0.7924], ["Hf", 0.2097, 0.1707, 0.8199], ["O", 0.4081, 0.3447, 0.9864], ["O", 0.0473, 0.3968, 0.6328], ["O", 0.791, 0.7392, 0.8116], ["O", 0.0277, 0.0486, 0.4818], ["Hf", 0.8877, 0.257, 0.7089], ["O", 0.713, 0.728, 0.4847], ["O", 0.2484, 0.2977, 0.878], ["O", 0.868, 0.2435, 0.7745], ["O", 0.645, 0.9218, 0.9544], ["O", 0.7741, 0.2809, 0.4925], ["Al", 0.0694, 0.4983, 0.5884], ["Al", 0.3934, 0.6146, 0.9196], ["O", 0.5431, 0.4037, 0.7549], ["O", 0.9755, 0.6251, 0.597], ["Hf", 0.8214, 0.8777, 0.9143], ["Al", 0.6342, 0.6221, 0.5121], ["Al", 0.3711, 0.7517, 0.764], ["O", 0.4365, 0.3845, 0.5751], ["O", 0.8142, 0.6864, 0.9003], ["Al", 0.9331, 0.663, 0.8026], ["O", 0.1009, 0.1998, 0.5776], ["O", 0.2709, 0.5196, 0.8258], ["Al", 0.378, 0.8142, 0.6254], ["Al", 0.2225, 0.4688, 0.7684], ["O", 0.4003, 0.952, 0.8844], ["O", 0.897, 0.5299, 0.8311], ["O", 0.0773, 0.2388, 0.6993], ["O", 0.6661, 0.8553, 0.8761], ["Hf", 0.6252, 0.8402, 0.5844], ["Hf", 0.9313, 0.2587, 0.6017], ["O", 0.8748, 0.8859, 0.4554], ["O", 0.5604, 0.0011, 0.6956], ["O", 0.9793, 0.7986, 0.6672], ["O", 0.8767, 0.1643, 0.6507], ["O", 0.4412, 0.7419, 0.9602], ["Hf", 0.0667, 0.0464, 0.5433], ["O", 0.057, 0.2485, 0.8472], ["O", 0.3047, 0.1076, 0.709], ["O", 0.2724, 0.7337, 0.67], ["O", 0.9948, 0.9175, 0.5773], ["O", 0.5324, 0.6928, 0.5485], ["O", 0.4667, 0.6298, 0.7197], ["O", 0.504, 0.6949, 0.8879], ["O", 0.1183, 0.6121, 0.4548], ["Al", 0.2242, 0.6677, 0.8379], ["O", 0.401, 0.5517, 0.646], ["Al", 0.3161, 0.5943, 0.6949], ["Hf", 0.2717, 0.2876, 0.5663], ["Al", 0.1593, 0.3511, 0.6709], ["O", 0.8187, 0.1092, 0.8495], ["Hf", 0.7159, 0.1229, 0.5316], ["Hf", 0.8589, 0.5039, 0.9011], ["Hf", 0.5195, 0.8627, 0.9138], ["Al", 0.7794, 0.1957, 0.8935], ["O", 0.3182, 0.7841, 0.8181], ["O", 0.4627, 0.9526, 0.4881], ["O", 0.2309, 0.4541, 0.7065], ["O", 0.1403, 0.1059, 0.996], ["O", 0.8119, 0.4676, 0.9592], ["O", 0.0735, 0.4347, 0.7819], ["Al", 0.1471, 0.5906, 0.9296], ["O", 0.1068, 0.9612, 0.7064], ["Hf", 0.404, 0.5676, 0.584]]}, "structure_after_r2scan": {"lattice_angstrom": [[11.106, 0.0, 0.0], [0.0, 11.106, 0.0], [0.0, 0.0, 31.684]], "sites_fractional": [["Si", 0.9756, 0.9806, 0.4378], ["Ge", 0.2634, 0.2762, 0.446], ["Si", 0.0175, 0.52, 0.4326], ["Ge", 0.2275, 0.7221, 0.4371], ["Si", 0.5223, 0.0156, 0.4448], ["Ge", 0.7285, 0.2361, 0.4358], ["Si", 0.4775, 0.4818, 0.4369], ["Ge", 0.7667, 0.7758, 0.4342], ["Si", 0.1238, 0.3734, 0.3953], ["Ge", 0.3797, 0.1274, 0.402], ["Si", 0.1193, 0.8743, 0.3967], ["Ge", 0.3786, 0.6248, 0.3935], ["Si", 0.6138, 0.3755, 0.3938], ["Ge", 0.8789, 0.1254, 0.3942], ["Si", 0.6185, 0.8828, 0.3952], ["Ge", 0.8794, 0.6313, 0.3921], ["Si", 0.0037, 0.251, 0.3509], ["Ge", 0.2496, 0.0019, 0.3541], ["Si", 0.0047, 0.7532, 0.3493], ["Ge", 0.2479, 0.4984, 0.3503], ["Si", 0.4978, 0.2456, 0.3513], ["Ge", 0.7455, 0.0022, 0.3502], ["Si", 0.5025, 0.7523, 0.351], ["Ge", 0.747, 0.5004, 0.3513], ["Si", 0.1223, 0.125, 0.3067], ["Ge", 0.3778, 0.375, 0.3067], ["Si", 0.1223, 0.625, 0.3067], ["Ge", 0.3778, 0.875, 0.3067], ["Si", 0.6223, 0.125, 0.3067], ["Ge", 0.8778, 0.375, 0.3067], ["Si", 0.6223, 0.625, 0.3067], ["Ge", 0.8778, 0.875, 0.3067], ["Si", 0.0027, 0.0, 0.2629], ["Ge", 0.2472, 0.25, 0.2629], ["Si", 0.0027, 0.5, 0.2629], ["Ge", 0.2472, 0.75, 0.2629], ["Si", 0.5027, 0.0, 0.2629], ["Ge", 0.7472, 0.25, 0.2629], ["Si", 0.5027, 0.5, 0.2629], ["Ge", 0.7472, 0.75, 0.2629], ["Si", 0.1223, 0.375, 0.2191], ["Ge", 0.3778, 0.125, 0.2191], ["Si", 0.1223, 0.875, 0.2191], ["Ge", 0.3778, 0.625, 0.2191], ["Si", 0.6223, 0.375, 0.2191], ["Ge", 0.8778, 0.125, 0.2191], ["Si", 0.6223, 0.875, 0.2191], ["Ge", 0.8778, 0.625, 0.2191], ["Si", 0.0027, 0.25, 0.1753], ["Ge", 0.2472, 0.0, 0.1753], ["Si", 0.0027, 0.75, 0.1753], ["Ge", 0.2472, 0.5, 0.1753], ["Si", 0.5027, 0.25, 0.1753], ["Ge", 0.7472, 0.0, 0.1753], ["Si", 0.5027, 0.75, 0.1753], ["Ge", 0.7472, 0.5, 0.1753], ["Si", 0.1223, 0.125, 0.1314], ["Ge", 0.3778, 0.375, 0.1314], ["Si", 0.1223, 0.625, 0.1314], ["Ge", 0.3778, 0.875, 0.1314], ["Si", 0.6223, 0.125, 0.1314], ["Ge", 0.8778, 0.375, 0.1314], ["Si", 0.6223, 0.625, 0.1314], ["Ge", 0.8778, 0.875, 0.1314], ["Si", 0.9948, 0.005, 0.0839], ["Ge", 0.2428, 0.2518, 0.0884], ["Si", 0.0051, 0.5001, 0.0849], ["Ge", 0.2466, 0.7453, 0.0867], ["Si", 0.5074, 0.9929, 0.0888], ["Ge", 0.7566, 0.2452, 0.0855], ["Si", 0.5072, 0.4977, 0.0905], ["Ge", 0.743, 0.7566, 0.0863], ["Si", 0.1264, 0.3699, 0.0387], ["Ge", 0.3887, 0.1285, 0.0496], ["Si", 0.1089, 0.8605, 0.0426], ["Ge", 0.387, 0.6183, 0.0466], ["Si", 0.6268, 0.3758, 0.0467], ["Ge", 0.8775, 0.1306, 0.0314], ["Si", 0.6215, 0.8835, 0.0388], ["Ge", 0.8795, 0.6335, 0.0437], ["Si", 0.0446, 0.2245, 0.9904], ["Ge", 0.2313, 0.0161, 0.0176], ["Si", 0.978, 0.7591, 0.9929], ["Ge", 0.2998, 0.4601, 0.0032], ["Si", 0.5025, 0.2564, 0.0052], ["Ge", 0.7041, 0.0482, 0.9831], ["Si", 0.5194, 0.7222, 0.0015], ["Ge", 0.7334, 0.5203, 0.0036], ["O", 0.2907, 0.7508, 0.4863], ["O", 0.2396, 0.6683, 0.8921], ["O", 0.3011, 0.9508, 0.6434], ["O", 0.163, 0.9937, 0.8397], ["O", 0.8761, 0.146, 0.5524], ["O", 0.6794, 0.9578, 0.539], ["O", 0.4521, 0.9135, 0.5818], ["Hf", 0.9014, 0.8053, 0.6079], ["O", 0.9411, 0.4219, 0.5552], ["O", 0.8732, 0.0514, 0.7197], ["Hf", 0.667, 0.809, 0.762], ["O", 0.5691, 0.648, 0.7976], ["O", 0.0623, 0.7314, 0.8234], ["O", 0.5932, 0.4208, 0.6715], ["Al", 0.0382, 0.8956, 0.8331], ["Al", 0.834, 0.5887, 0.7056], ["Al", 0.5624, 0.3903, 0.8794], ["O", 0.266, 0.6307, 0.7501], ["Hf", 0.7234, 0.0268, 0.6785], ["O", 0.2922, 0.3259, 0.783], ["O", 0.6327, 0.2674, 0.8988], ["O", 0.759, 0.7234, 0.5775], ["O", 0.037, 0.2697, 0.9424], ["O", 0.3106, 0.7333, 0.5788], ["Hf", 0.9392, 0.3632, 0.8113], ["Al", 0.8468, 0.4155, 0.508], ["O", 0.6204, 0.2073, 0.5695], ["Hf", 0.3524, 0.8662, 0.5283], ["Hf", 0.5791, 0.3431, 0.6083], ["Al", 0.3348, 0.4148, 0.8535], ["O", 0.5232, 0.7606, 0.6358], ["O", 0.2154, 0.9706, 0.5346], ["O", 0.2559, 0.2761, 0.6355], ["O", 0.3552, 0.0655, 0.8014], ["O", 0.4956, 0.1953, 0.7455], ["O", 0.4918, 0.8485, 0.7634], ["O", 0.9555, 0.9273, 0.7862], ["O", 0.4732, 0.3469, 0.834], ["Al", 0.0851, 0.324, 0.8936], ["Hf", 0.7972, 0.5442, 0.5902], ["O", 0.7402, 0.5181, 0.5284], ["O", 0.5079, 0.2251, 0.6534], ["Al", 0.1415, 0.1158, 0.7177], ["O", 0.7594, 0.8597, 0.7098], ["O", 0.373, 0.392, 0.4523], ["O", 0.3601, 0.1497, 0.5786], ["O", 0.7688, 0.367, 0.6065], ["O", 0.0518, 0.6756, 0.9605], ["O", 0.5835, 0.1601, 0.9791], ["O", 0.6844, 0.9827, 0.7771], ["Al", 0.2238, 0.8817, 0.6855], ["O", 0.1038, 0.14, 0.77], ["O", 0.8621, 0.3366, 0.8767], ["O", 0.6212, 0.627, 0.9845], ["O", 0.4279, 0.4756, 0.8952], ["O", 0.6718, 0.5054, 0.8734], ["Hf", 0.6585, 0.6786, 0.8537], ["O", 0.947, 0.9068, 0.8762], ["O", 0.2721, 0.5407, 0.9541], ["O", 0.6856, 0.6251, 0.7256], ["O", 0.7474, 0.9223, 0.6256], ["O", 0.2961, 0.8862, 0.7344], ["O", 0.7773, 0.612, 0.6529], ["Hf", 0.4323, 0.0224, 0.7401], ["O", 0.5981, 0.5329, 0.6001], ["O", 0.9241, 0.6852, 0.7422], ["O", 0.8701, 0.4365, 0.709], ["O", 0.631, 0.1138, 0.4623], ["O", 0.234, 0.2573, 0.5008], ["Hf", 0.9436, 0.8737, 0.7199], ["O", 0.7909, 0.0791, 0.9311], ["Hf", 0.3607, 0.1296, 0.6392], ["Al", 0.5611, 0.5596, 0.7524], ["Al", 0.3144, 0.944, 0.8358], ["O", 0.938, 0.4543, 0.4676], ["O", 0.705, 0.2082, 0.7022], ["Al", 0.5693, 0.2912, 0.7044], ["O", 0.8861, 0.8468, 0.9685], ["O", 0.0501, 0.4847, 0.9005], ["O", 0.2157, 0.4833, 0.5704], ["Al", 0.4523, 0.3065, 0.7812], ["Hf", 0.5839, 0.6027, 0.6615], ["O", 0.5401, 0.5359, 0.4776], ["Hf", 0.8326, 0.0684, 0.7891], ["Hf", 0.2017, 0.1781, 0.8169], ["O", 0.4046, 0.347, 0.9826], ["O", 0.0426, 0.4012, 0.6288], ["O", 0.7817, 0.7466, 0.8074], ["O", 0.0233, 0.0511, 0.4789], ["Hf", 0.8801, 0.262, 0.7055], ["O", 0.7102, 0.7292, 0.4819], ["O", 0.2376, 0.3053, 0.8737], ["O", 0.8599, 0.2482, 0.7712], ["O", 0.6388, 0.9236, 0.9504], ["O", 0.7702, 0.2824, 0.4894], ["Al", 0.0635, 0.5019, 0.5845], ["Al", 0.3854, 0.6195, 0.917], ["O", 0.5428, 0.4058, 0.7518], ["O", 0.9697, 0.6286, 0.5934], ["Hf", 0.8109, 0.8855, 0.9113], ["Al", 0.6297, 0.6246, 0.5091], ["Al", 0.3537, 0.7618, 0.7627], ["O", 0.4304, 0.3878, 0.5709], ["O", 0.8061, 0.6908, 0.8962], ["Al", 0.9225, 0.669, 0.7995], ["O", 0.0956, 0.2024, 0.5737], ["O", 0.2607, 0.5276, 0.8227], ["Al", 0.372, 0.8169, 0.6225], ["Al", 0.2148, 0.4747, 0.7649], ["O", 0.3895, 0.9556, 0.883], ["O", 0.8862, 0.5348, 0.827], ["O", 0.0698, 0.243, 0.6952], ["O", 0.6573, 0.8596, 0.872], ["Hf", 0.6197, 0.8437, 0.5813], ["Hf", 0.9265, 0.2619, 0.5981], ["O", 0.8723, 0.8873, 0.4525], ["O", 0.5491, 0.0049, 0.6918], ["O", 0.9704, 0.801, 0.6647], ["O", 0.8705, 0.1704, 0.6473], ["O", 0.4362, 0.7457, 0.9578], ["Hf", 0.0598, 0.0484, 0.5402], ["O", 0.0463, 0.2507, 0.844], ["O", 0.2972, 0.1115, 0.7052], ["O", 0.2684, 0.7386, 0.6672], ["O", 0.9882, 0.9187, 0.5741], ["O", 0.5279, 0.6973, 0.5449], ["O", 0.4625, 0.6214, 0.714], ["O", 0.4956, 0.6988, 0.8845], ["O", 0.1169, 0.6111, 0.4523], ["Al", 0.2124, 0.6738, 0.8365], ["O", 0.3918, 0.5544, 0.6411], ["Al", 0.3116, 0.5973, 0.6909], ["Hf", 0.2667, 0.2904, 0.5624], ["Al", 0.153, 0.3551, 0.6671], ["O", 0.8013, 0.1158, 0.8458], ["Hf", 0.7106, 0.1249, 0.5282], ["Hf", 0.8491, 0.5088, 0.8985], ["Hf", 0.5126, 0.8658, 0.9104], ["Al", 0.7703, 0.2002, 0.8913], ["O", 0.3046, 0.7921, 0.8163], ["O", 0.4575, 0.9555, 0.4847], ["O", 0.223, 0.4594, 0.7029], ["O", 0.1423, 0.1136, 0.9874], ["O", 0.8028, 0.4729, 0.9563], ["O", 0.0667, 0.4354, 0.7787], ["Al", 0.14, 0.5919, 0.9276], ["O", 0.0968, 0.9679, 0.7017], ["Hf", 0.3975, 0.5713, 0.5796]]}, "definitions": "The barrier for holes is the channel's valence edge less the insulator's, and that for electrons is the insulator's conduction edge less the channel's. By our own rule, the glass's valence edge passes over one filled level for every 20 anions, which in oxides usually puts it 0.2 to 0.7 eV under the highest, and with nitrogen can put it further. Its conduction edge passes over up to as many empty levels that are spread over fewer than ten atoms.", "run_times": ["r²SCAN and HSE06 on the channel's crystal in our DFT code (8 atoms): 40 s on 16 vCPUs (AMD EPYC).", "melt, quench and vibrations of the glass with PET-MAD, 6 runs (110 atoms): 1,183 to 3,055 s each on 4 vCPUs (AMD EPYC, Intel Xeon).", "r²SCAN relaxation of the glass in our DFT code, 6 runs (110 atoms): 103 to 421 s each on 16 vCPUs (AMD EPYC, Intel Xeon).", "levels of the glass in our DFT code, once with HSE06 and twice with dielectric-dependent PBE0, 6 runs (110 atoms): 289 to 497 s each on 16 vCPUs (AMD EPYC).", "melt and quench of the insulator on the channel with PET-MAD, 10 runs (236 atoms): 584 to 1,478 s each on 16 vCPUs (AMD EPYC, Intel Xeon).", "r²SCAN relaxation of the stack in our DFT code, 10 runs (236 atoms): 184 to 511 s each on 16 vCPUs (AMD EPYC, Intel Xeon)."]}